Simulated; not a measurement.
{"film": "amorphous In–Zn oxide (In:Zn = 1:2)", "defect": "an oxygen vacancy", "method": "Plane-wave PAW DFT in VASP 6.6.1, with the potentials In_d, Ga_d_GW, Zn, O and H, at 450 eV, in a periodic amorphous cell of about 72 metal atoms, made self-consistent at the one k-point (¼, ¼, ¼). Each run begins with a rough one in PBEsol, which in a charged cell gives a BRMIX warning, as it starts from neutral atoms. Every run is a single point at a structure that r²SCAN relaxed in our DFT code, in a cell that a learned potential had quenched. A defect's structure is a minimum from a search about one site. It needn't be the lowest there, nor its charge the stable one. The cell has one defect for about 100 O, and a uniform background cancels any charge. Its O are matched to the perfect film's by the least movement, which also names any vacant site, and a distance from the defect is from the nearest of that site and its H. The O K edge is the absorption of X-rays by one O's 1s electron, in the dipole approximation, as the mean of three polarisations. The cell is made self-consistent, without spin, with a whole 1s electron or half of one taken from that O and from the cell, in the meta-GGA r²SCAN or LAK. With that density held, the empty levels are found at four special k-points. A line's energy is its level, plus the cost in total energy of the whole hole in the same functional, plus one constant for each method, which puts crystalline ZnO's highest peak at 537.6 eV, the median of seven published spectra, which span 1.1 eV. Lines are Gaussians, 1 eV wide at half height, and there are no vibrations or excitations of a second electron. Everything is for 528 to 548 eV. The edge is where the cross-section first reaches 0.25 Mb, the mean energy is weighted by it, and a peak is a maximum that stands out by 3% of the highest. An initial-state shift is the depth of r²SCAN's 1s level with no hole, less the mean in the perfect cell. For that, the levels of the half of the atoms that lie furthest from the defect are aligned with the perfect cell's. The O is the hydroxyl's, or at a vacancy the one within 4 Å whose level the vacancy changes most, up or down. It's compared with the O at the same site of the perfect film. A film's spectrum would be the mean over all its O. The initial-state shifts aren't corrected for the charged defect's periodic images or background. In, Ga and Zn count as bonded to O within 2.65, 2.35 and 2.5 Å, and to H within 2.45, 2.2 and 2.25, and H to O within 1.3.", "film's_making": "The film is modelled by 7 cubic, periodic and stoichiometric cells of 156 atoms, with no surface and no hydrogen of their own. A learned potential cooled each from a melt, at 10 K/ps from 1,900 to 700 K, at no pressure. 1 more of this film's cells was dropped for beginning to crystallise. r²SCAN relaxed the cells to zero pressure, though a cube keeps a shear stress of about 1 GPa, and aged them: it put a vacancy (neutral, and +2) or a proton at each O, or a hydride beside each metal atom, relaxed, undid that and relaxed again, and kept any form that was over 0.04 eV lower with no O–O or metal–metal bond. A wider search can still find lower ones. A sputtered or ALD film isn't made so, and its structure may differ.", "known_errors": "At three sites in r²SCAN with a whole hole, a 3×3×3 mesh in place of the four k-points changed the cross-section by 1% on average, and moved the edge and peaks by at most 0.1 eV, though a faint peak can come or go. No larger cell was tried, and no second code has repeated a spectrum.", "lab_check": "Six measured peaks of crystalline β-Ga₂O₃, In₂O₃ and Mg(OH)₂ were compared with our nearest ones. On the scale that we had fixed beforehand, from the highest peaks of ZnO and MgO, r²SCAN's with a whole hole were 1.0 eV off on average, or 30% of the peaks' spacing, which misses our bar of 15%. That matched different peaks of MgO, so after seeing the spectra we set the scale here on ZnO alone. On it the miss is 0.5 eV (15%) with a whole hole in either functional, which is no fresh test. Half a hole does as well on the oxides, but gives no separate first peak in the hydroxide. The heights weren't checked, and we found no measured spectrum of a film like these or of a defect.", "series": "O K edges: oxygen vacancies in amorphous In–Zn oxide (In:Zn = 1:2)", "cell": {"name": "cell 1, site 98", "atoms_with_no_defect": "In24 Zn48 O84", "side_Å": 12.46, "film's_density_g/cm³": 6.17}, "charge": "+2", "metals_about_the_vacant_site_in_the_perfect_film": "In4", "atoms_within_4_Å_of_the_defect_or_described_below,_by_their_numbers_in_this_cell,_xyz_in_Å": "the vacant site: 0.00 0.00 0.00; O 107: -1.12 -1.50 -0.07; In 9: 0.85 -1.93 0.40; In 0: -2.08 0.32 0.46; O 116: 1.78 1.36 -0.36; In 13: 0.84 0.23 -2.23; O 90: 2.00 -1.12 -1.17; O 150: -1.48 2.09 -0.46; O 145: 1.97 -0.77 1.65; In 6: 1.72 1.41 1.76; O 148: -1.18 -0.14 -2.76; Zn 36: 0.64 2.88 -0.62; Zn 53: -1.29 -1.99 -2.04; O 117: -2.07 -0.31 2.51; O 93: 0.36 2.23 -2.56; O 74: 0.42 3.03 1.58; Zn 51: 3.41 0.19 -0.55; In 15: -1.77 2.15 -2.58; O 82: 0.44 -2.83 -2.51; O 119: 0.92 0.86 3.66; O 140: -3.91 -0.43 0.04", "about_this_form": ["The film doesn't go back once this defect is undone, so its changes include a lasting rearrangement."], "O": "atom 107", "is": "the most changed O within 4 Å", "neighbours_(and_how_many_O_each_metal_has)": "Zn at 2.04 Å (4 O), In at 2.06 Å (4 O), In at 2.13 Å (4 O)", "from_the_defect_Å": 1.87, "in_the_perfect_film": "Zn at 2.04 Å (4 O), In at 2.12 Å (5 O), In at 2.16 Å (6 O), In at 2.25 Å (6 O)", "moved_from_there_Å": 1.45, "initial-state_shift_in_r²SCAN_eV": 0.55, "of_which_the_change_from_the_perfect_film_eV": 0.7, "absorption_in_the_perfect_film": {"cross-section_in_Mb_at_every_0.5_eV_from_528_eV": {"r²SCAN, whole hole": "0.00 0.00 0.00 0.00 0.01 0.02 0.07 0.17 0.35 0.52 0.65 0.83 0.94 0.86 0.78 0.74 0.69 0.72 0.78 0.89 1.01 0.95 0.76 0.65 0.60 0.53 0.46 0.43 0.42 0.38 0.31 0.26 0.26 0.27 0.28 0.26 0.25 0.25 0.25 0.27 0.28", "r²SCAN, half a hole": "0.00 0.00 0.00 0.01 0.03 0.06 0.13 0.25 0.37 0.48 0.64 0.82 0.89 0.91 0.90 0.81 0.74 0.76 0.88 1.05 1.18 1.14 1.00 0.90 0.79 0.71 0.67 0.65 0.59 0.46 0.36 0.32 0.33 0.34 0.32 0.30 0.29 0.29 0.29 0.30 0.32", "LAK, whole hole": "0.00 0.00 0.00 0.00 0.01 0.03 0.08 0.18 0.35 0.51 0.64 0.80 0.91 0.86 0.78 0.73 0.68 0.69 0.73 0.83 0.95 0.92 0.75 0.63 0.58 0.51 0.45 0.42 0.41 0.37 0.31 0.26 0.26 0.27 0.28 0.26 0.25 0.25 0.25 0.27 0.28"}, "peaks_in_eV_(and_Mb)": {"r²SCAN, whole hole": "534.0 (0.94), 538.1 (1.01)", "r²SCAN, half a hole": "534.7 (0.92), 538.1 (1.19)", "LAK, whole hole": "534.0 (0.91), 538.1 (0.96)"}, "edge_eV": {"r²SCAN, whole hole": 531.74, "r²SCAN, half a hole": 531.51, "LAK, whole hole": 531.72}, "mean_energy_eV": {"r²SCAN, whole hole": 538.19, "r²SCAN, half a hole": 538.4, "LAK, whole hole": 538.19}}, "absorption_with_the_defect": {"cross-section_in_Mb_at_every_0.5_eV_from_528_eV": {"r²SCAN, whole hole": "0.00 0.00 0.00 0.00 0.02 0.07 0.19 0.48 0.90 1.03 0.84 0.63 0.54 0.53 0.57 0.63 0.65 0.74 0.82 0.79 0.72 0.65 0.58 0.51 0.43 0.37 0.33 0.32 0.30 0.29 0.31 0.34 0.35 0.37 0.43 0.48 0.46 0.45 0.45 0.44 0.44", "r²SCAN, half a hole": "0.00 0.00 0.00 0.01 0.04 0.13 0.31 0.63 0.97 1.09 0.92 0.72 0.63 0.62 0.65 0.63 0.71 0.89 0.99 1.01 0.93 0.83 0.76 0.64 0.53 0.46 0.43 0.40 0.37 0.37 0.38 0.38 0.39 0.43 0.49 0.49 0.49 0.50 0.50 0.50 0.47", "LAK, whole hole": "0.00 0.00 0.00 0.00 0.03 0.09 0.21 0.53 0.94 1.01 0.79 0.59 0.52 0.51 0.55 0.60 0.63 0.72 0.79 0.74 0.67 0.63 0.56 0.50 0.43 0.37 0.33 0.32 0.30 0.29 0.31 0.34 0.36 0.38 0.44 0.48 0.45 0.43 0.44 0.43 0.43"}, "peaks_in_eV_(and_Mb)": {"r²SCAN, whole hole": "532.4 (1.04), 537.0 (0.83), 545.5 (0.48)", "r²SCAN, half a hole": "532.4 (1.09), 537.3 (1.01)", "LAK, whole hole": "532.3 (1.04), 537.0 (0.79), 545.5 (0.48)"}, "edge_eV": {"r²SCAN, whole hole": 531.15, "r²SCAN, half a hole": 530.88, "LAK, whole hole": 531.09}, "mean_energy_eV": {"r²SCAN, whole hole": 538.36, "r²SCAN, half a hole": 538.32, "LAK, whole hole": 538.34}}, "change_from_the_perfect_film_eV": {"edge": {"r²SCAN, whole hole": -0.59, "r²SCAN, half a hole": -0.63, "LAK, whole hole": -0.63}, "mean energy": {"r²SCAN, whole hole": 0.17, "r²SCAN, half a hole": -0.09, "LAK, whole hole": 0.15}}, "run_times": ["r²SCAN ground state, with core levels and field gradients, in VASP, 2 runs (155 to 156 atoms): 585 to 695 s each on 16 vCPUs (AMD EPYC).", "r²SCAN single point with a core hole, and its absorption at that density, in VASP, 2 runs (155 to 156 atoms): 1,392 to 1,742 s each on 16 vCPUs (AMD EPYC, Intel Xeon).", "r²SCAN single point with half a core hole, and its absorption at that density, in VASP, 2 runs (155 to 156 atoms): 1,236 to 1,366 s each on 16 vCPUs (Intel Xeon).", "LAK single point with a core hole, and its absorption at that density, in VASP, 2 runs (155 to 156 atoms): 1,476 to 1,592 s each on 16 vCPUs (AMD EPYC, Intel Xeon).", "LAK ground state, with core levels and field gradients, in VASP, 2 runs (155 to 156 atoms): 831 to 968 s each on 16 vCPUs (AMD EPYC)."]}